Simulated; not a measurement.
{"formula": "CdCO3", "space_group": "R-3c", "property": "the elastic constants, and the bulk, shear and Young's moduli, in HSE06", "method": {"name": "small strains in HSE06, starting from the crystal as relaxed in HSE06", "program": "dft", "run_in": "HSE06", "as_run": ["The DFT code strained the relaxed crystal in HSE06. Its stresses are corrected for a coarse k-mesh by runs of r²SCAN."], "by_quantity": ["bulk modulus: HSE06, Hill's mean"], "in_general": "The crystal is relaxed in HSE06, with D3 dispersion if its ground state is in HSE06+D3 or has layers, chains or molecules, and strained slightly along each independent direction, in its magnetic order. Each cell's atoms are relaxed on a coarse k-mesh, and r²SCAN's change of stress on a fine one corrects for that, except in magnetic, correlated or nearly gapless insulators. The moduli are Hill's means at 0 K. The DFT code relaxes the crystal and each strained cell's atoms, and gives the stresses. Our own scripts combine them and fit the constants."}, "notes": ["The DFT code strained the relaxed crystal in HSE06. Its stresses are corrected for a coarse k-mesh by runs of r²SCAN."], "structure": {"cell": {"a": 4.94, "c": 16.501}, "sites": [["Cd", "6b", 0, 0, 0], ["C", "6a", 0, 0, 0.25], ["O", "18e", 0.2591, 0, 0.25]], "relaxed_in": "HSE06", "starting_structure": "a measured one from the Crystallography Open Database"}, "values": {"bulk_modulus_in_HSE06_in_GPa": 100, "shear_modulus_in_HSE06_in_GPa": 36, "Young's_modulus_in_HSE06_in_GPa": 96}, "notes_on_the_results": {"notes": ["Elastic constants in GPa (atoms relaxed under strains of about 1%, x along a and y in the plane of a and b): C₁₁ = 184, C₁₂ = 93.1, C₁₃ = 73.6, C₃₃ = 105, C₄₄ = 33.2, C₁₄ = 11.3.", "A polycrystal, by Hill's mean: bulk modulus 100 GPa, shear modulus 35.7 GPa, Young's modulus 95.6 GPa, Poisson's ratio 0.34.", "Held at the hybrid's lattice and not its own, and with its atoms relaxed, r²SCAN gives a bulk modulus of 102 GPa and a shear modulus of 35.2 GPa."]}, "run_times": {"this_calculation": ["r²SCAN relaxation in a fixed cell for the elastic constants (10 atoms, 196 k-points, 3 steps): 15 s on 4 vCPUs (AMD EPYC).", "r²SCAN relaxation in a fixed cell for the elastic constants, 4 runs (10 atoms, 196 k-points): from 7 s (4 steps) to 13 s (6 steps) on 16 vCPUs (AMD EPYC), summing to 38 s.", "HSE06 relaxation in a fixed cell for the elastic constants, 4 runs (10 atoms, 25 k-points): from 19 s to 2.0 min (both of those: 3 steps) on 16 vCPUs, summing to 3.9 min.", "r²SCAN single point for the elastic constants, 8 runs (10 atoms): from 2 s (25 k-points) to 8 s (196 k-points) on 4 vCPUs (AMD EPYC), summing to 40 s.", "Together these used 76 vCPU-minutes."]}}